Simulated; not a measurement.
{"formula": "K2NaAgSe2", "space_group": "Ibam", "property": "electric field gradients and quadrupole couplings", "method": {"name": "r²SCAN+rVV10", "program": "dft", "known_error": "In our tests on 74 crystals, 83 quadrupole couplings of various elements lay typically 10% from the measured ones, and within 25% four times in five, though small ones can be far off."}, "notes": ["The gradients are for atoms at rest. Vzz is the tensor's principal value of largest size. A coupling is the size of eQVzz/h, for the isotope's tabulated quadrupole moment Q (Stone, IAEA, INDC(NDS)-0833, 2021).", "The remaining notes are on the crystal's structure and ground state.", "r²SCAN+rVV10 puts Cu's and Ag's filled d levels too high, so such a compound's gap is typically 0.6 to 1.1 eV too narrow, and can close."], "values": {"sites": {"K": {"Vzz_1e21_V_per_m2": 1.03, "asymmetry": 0.39, "isotope": "39K", "quadrupole_coupling_size_MHz": 1.5, "highest_NQR_line_MHz": 0.769}, "Na": {"Vzz_1e21_V_per_m2": -0.28, "asymmetry": 0.55, "Vzz_axis": "along a", "isotope": "23Na", "quadrupole_coupling_size_MHz": 0.713, "highest_NQR_line_MHz": 0.374}, "Ag": {"Vzz_1e21_V_per_m2": 0.83, "asymmetry": 0.3}, "Se": {"Vzz_1e21_V_per_m2": 10.7, "asymmetry": 0.72}}}, "structure": {"cell": {"a": 6.501, "b": 15.217, "c": 6.459}, "sites": [["K", "8j", 0.2411, 0.3279, 0], ["Na", "4a", 0, 0, 0.25], ["Ag", "4b", 0.5, 0, 0.25], ["Se", "8j", 0.2425, 0.6095, 0]], "relaxed_in": "r²SCAN+rVV10", "starting_structure": "a calculated one from the Alexandria database"}, "ground_state": {"method": "r²SCAN+rVV10", "program": "dft", "energy_above_hull_meV_per_atom": 10, "magnetic_order": "none"}, "run_times": {"this_property": ["r²SCAN+rVV10 single point with electric field gradients (12 atoms, 120 k-points): 36 s on 4 vCPUs (Intel Xeon)."]}}